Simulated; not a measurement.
{"step": "CH3CH2CH3* → CH3CHCH3* + H*", "face": "C54-TiSi₂(131)", "about": "Part of a network of reactions for the thermal atomic layer deposition of TiSi2 on itself. The slab was cut from the crystal at rev-vdW-DF2's lattice (a = 4.805, b = 8.267, c = 8.541 Å), and is 7.5 Å thick, with its lowest 50% of atoms held and Si and Ti outermost. In rev-vdW-DF2 its surface energy is 10% above that of the lowest face that was tried, (111), at chemical potentials midway between those of the film's equilibria with its two neighbouring solids. In rev-vdW-DF2's tests of this slab with Cl, CO and an adatom, a finer k-mesh than the energies' moved an energy of adsorption by up to 0.01 eV (0.8%), a wider cell (where the site was the same) by 0.008 eV (0.5%), and more held layers by 0.01 eV (0.7%), where the percentages are of those energies' mean size. By rev-vdW-DF2's static energies this ending would take up more Si even at the film's Si-poor limit, so a lone fragment here binds to a face that would probably be partly covered. The film is taken to be this form of the crystal, though it may grow in another, or be amorphous.", "method": "Plane-wave PAW DFT in our DFT code. rev-vdW-DF2 made the structures and vibrations, from starts that learned potentials proposed, and r²SCAN+rVV10, optB88-vdW and RPBE are single points on those structures. optB88-vdW is close kin to rev-vdW-DF2, so their agreement shows little, and RPBE has no dispersion, so it binds large fragments too weakly. A star marks what is adsorbed. Each fragment is alone in its cell on a clean face, where a film that grows is crowded and rough. Energies are electronic, with no zero-point energy unless they say so. The slab is Ti24Si48, with its lowest 36 atoms held, in a cell of 1.11 nm² by 25 Å, with a dipole correction. Its k-mesh is 2×2 shifted for structures and 3×3 shifted for energies, which are extrapolated from a Gaussian smearing of 0.2 eV. Each energy had a search for lower electronic states. rev-vdW-DF2's also tested for a magnet, and the other methods have spin only where it found one. Wavenumbers are with the slab held still, so by the reduced mass the stretch of a bond to one of its atoms is too low, by up to about half where that atom is much the lighter. Reactants and products are each at their lowest found, and apart, from runs that aren't among those timed here. Free molecules and solids were relaxed in rev-vdW-DF2 too, in cells and meshes of their own, and each method has one cutoff for them and the slab. Atoms count as bonded within 1.22 times the sum of their covalent radii plus 0.1 Å, and hollows of different stacking aren't told apart.", "search": "The learned potential PET-MAD began 18 scans and 40 guesses with the bonds half made, and refined the lowest, which it also tried at 24 other places. Another learned potential climbed from 32 copies of the lowest tops. DFT tried 3 of the lowest paths, and a lower one may exist. Moves between sites and conformers are taken to be faster than the step. One calculator jumped between all these structures, which is the likely cause of any warning on its trajectory's energy.", "known_errors": ["Against 15 barriers of small molecules on Ru, Rh, Ir and NiAl, derived from measurements (three are those of functionals that match molecular beams, one of them RPBE), the mean absolute error was 0.41 eV (46% of the mean size) in rev-vdW-DF2, 0.50 (55%) in r²SCAN+rVV10, 0.35 (39%) in optB88-vdW and 0.16 (18%) in RPBE. On average rev-vdW-DF2 put the 7 from the gas 0.56 eV (77%) too low, the 5 splittings on the surface 0.29 eV (31%) too low and the 3 recombinations 0.28 eV (22%) too high. In rev-vdW-DF2, 29 differences between them of over 0.2 eV (0.87 on average) were 58% off, and 86% had the right sign. So rev-vdW-DF2 missed our pass mark (0.2 eV and 25%, with differences under 50% off and 85% right in sign). RPBE met it. Trends between faces are barely tested. No measured case had a halogen, a precursor or a large ligand, or was on Mo or a silicide.", "A random 162 steps were searched again on PET-MAD alone, about three times as hard and from another seed. In rev-vdW-DF2 its top was over 0.1 eV lower (about 14% of a typical barrier) in 24, and that much higher in 11. Only 10 of the lower ones were converged saddles that lead to the products, and those were at most 0.5 eV lower.", "As a test of the program alone, VASP made r²SCAN+rVV10 single points on the same structures for 1099 steps of smaller fragments without spin. Its barriers differed from our DFT code's by a mean 0.004 eV (0.6% of their mean size), and by at most 0.03."], "outcome": "The top is a saddle that was converged on DFT's forces, with a negative curvature along its mode. DFT relaxations from its two sides gave the structures before and after it. Those could stop at 0.05 eV/Å, so either may be a shelf and no true minimum.", "top_above_the_reactants_eV": {"rev-vdW-DF2": 0.89, "r²SCAN+rVV10": 0.95, "optB88-vdW": 0.93, "RPBE": 1.17, "range": "0.28 eV, 28% of their mean size (0.06 eV without RPBE)"}, "top_above_the_free_molecule_eV": {"rev-vdW-DF2": 0.2, "r²SCAN+rVV10": 0.2, "optB88-vdW": 0.2, "RPBE": 1.13, "range": "0.93 eV, 215% of their mean size (0.00 eV without RPBE)", "signs": "agree"}, "reaction_energy_eV": {"rev-vdW-DF2": 0.27, "r²SCAN+rVV10": 0.27, "optB88-vdW": 0.3, "RPBE": 0.59, "range": "0.32 eV, 90% of their mean size (0.03 eV without RPBE)", "signs": "agree"}, "rates": {"about": "By transition-state theory, at kT/h over the highest in free energy of the top and the two sides, with no tunnelling, diffusion or count of equivalent paths. Where two fragments meet, a constant is per site, and is to be multiplied by both coverages. The adsorbate's atoms vibrate harmonically on a rigid slab, with imaginary modes and those under 50 cm⁻¹ raised to that, which understates the entropy of what is loosely bound.", "°C": [200, 300, 400], "forward": {"rev-vdW-DF2_zero_point_change_to_the_top_eV": -0.2, "rev-vdW-DF2_prefactor_over_the_top_at_300_°C_per_s": "8.2e+11", "log10_rate_constant_per_s": {"rev-vdW-DF2": [4.5, 5.9, 6.8], "r²SCAN+rVV10": [3.9, 5.3, 6.4], "optB88-vdW": [4.0, 5.4, 6.4], "RPBE": [1.5, 3.4, 4.7], "range": [3.0, 2.5, 2.1], "range_without_RPBE": [0.6, 0.6, 0.4]}}, "backward": {"rev-vdW-DF2_zero_point_change_to_the_top_eV": -0.06, "rev-vdW-DF2_prefactor_over_the_top_at_300_°C_per_s": "2.5e+13", "log10_rate_constant_per_s": {"rev-vdW-DF2": [7.4, 8.5, 9.3], "r²SCAN+rVV10": [6.8, 8.0, 8.9], "optB88-vdW": [7.3, 8.4, 9.2], "RPBE": [7.9, 8.9, 9.6], "range": [1.1, 0.9, 0.7], "range_without_RPBE": [0.6, 0.5, 0.4]}}, "from_the_gas": {"about": "Of an ideal gas that is trapped at every collision, and then either leaves or takes this step, on 15 sites a nm².", "collisions_per_site_and_s_at_10_Pa": [12000.0, 11000.0, 10000.0], "log10_chance_per_collision": {"rev-vdW-DF2": [-4.4, -4.2, -4.0], "r²SCAN+rVV10": [-4.4, -4.2, -4.0], "optB88-vdW": [-4.5, -4.3, -4.1], "RPBE": [-14.4, -12.4, -11.0], "range": [10.0, 8.2, 7.0], "range_without_RPBE": [0.1, 0.1, 0.1]}}}, "in_rev-vdW-DF2": {"apart": {"CH3CH2CH3*": "C to 1 Ti; H to 1 Ti", "CH3CHCH3*": "C to 1 Ti; C to 1 Si", "H*": "H to 2 Ti"}, "along_the_path": {"before": {"eV_against_the_top_on_the_structures_mesh": -0.79, "parting_C5–H6_Å": 1.13, "bonded": "H to 1 Ti (×2); C to 1 Ti"}, "top": {"eV_against_the_top_on_the_structures_mesh": 0.0, "parting_C5–H6_Å": 1.73, "bonded": "C to 1 Ti (×2); H to 1 Si and 1 Ti; H to 1 Ti"}, "after": {"eV_against_the_top_on_the_structures_mesh": -0.2, "parting_C5–H6_Å": 2.61, "bonded": "C to 1 Ti (×2); H to 1 Si and 1 Ti; H to 1 Ti"}}, "at_the_top": {"bonds_to_the_slab_Å": {"C5–Ti(s)": [2.22], "H6–Si(s)": [1.7], "H6–Ti(s)": [1.86], "C8–Ti(s)": [2.55], "H9–Ti(s)": [2.11]}, "own_bonds_Å": {"C1–C5": 1.51, "C5–C8": 1.51}, "bader_charge_e": -0.66, "bader_charges_e": {"C1": 0.04, "C5": -0.24, "C8": -0.05}, "work_function_eV": {"clean": 4.38, "with_it": 4.06}, "d_band_centre_of_the_bonded_atoms_when_clean_eV": 0.95, "largest_move_of_a_slab_atom_Å": 0.15, "wavenumbers_cm-1": "421i 56 88 100 204 232 236 283 378 586 695 828 859 899 953 1077 1103 1136 1291 1326 1353 1354 1390 1416 1431 1487 2552 2895 2903 2929 2958 2964 3006", "structure_Å": "C1 0.00 0.00 3.02; H2 -0.57 -0.87 2.65; H3 -0.69 0.86 3.04; H4 0.29 -0.22 4.07; C5 1.20 0.27 2.15; H6 0.13 0.96 0.98; H7 1.82 -0.64 2.03; C8 2.05 1.46 2.52; H9 2.66 1.89 1.66; H10 2.84 1.22 3.25; H11 1.45 2.30 2.89; Ti(s) 1.75 0.83 0.07; Si(s) -0.85 1.96 0.00"}}, "notes": ["No barrier was sought between the gas and its adsorbed state."], "run_times": ["a search for a fragment's poses with the learned potential PET-MAD (83 atoms): 590 s on 16 vCPUs (Intel Xeon).", "a search for a step's saddles with the learned potential PET-MAD (83 atoms): 633 s on 16 vCPUs (AMD EPYC).", "rev-vdW-DF2 search for a saddle and its ends in our DFT code, with the learned potential PET-MAD choosing the steps, 2 runs (83 atoms): 137 to 759 s each on 16 vCPUs (AMD EPYC, Intel Xeon).", "rev-vdW-DF2 relaxation of a slab in our DFT code (72 atoms): 31 s on 16 vCPUs (AMD EPYC).", "rev-vdW-DF2 single point on a slab in our DFT code, with a search for lower electronic states, 3 runs (72 to 83 atoms): 14 to 344 s each on 16 vCPUs (AMD EPYC).", "r²SCAN+rVV10 single point on a slab in our DFT code, with a search for lower electronic states, 2 runs (72 to 83 atoms): 104 to 109 s each on 16 vCPUs (AMD EPYC).", "optB88-vdW single point on a slab in our DFT code, with a search for lower electronic states, 2 runs (72 to 83 atoms): 31 to 71 s each on 16 vCPUs (AMD EPYC, Intel Xeon).", "RPBE single point on a slab in our DFT code, with a search for lower electronic states, 2 runs (72 to 83 atoms): 35 to 40 s each on 16 vCPUs (AMD EPYC, Intel Xeon).", "searches for saddles and their ends with a learned potential, and not DFT (83 atoms): 39 s on one shared H100.", "rev-vdW-DF2 force constants of an adsorbate by finite differences in our DFT code, 2 runs (83 atoms): 326 to 589 s each on 16 vCPUs (AMD EPYC, Intel Xeon)."]}